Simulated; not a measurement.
{"formula": "Rb4BiF", "space_group": "Cmcm", "property": "relaxed structure and formation energy", "method": {"name": "r²SCAN+rVV10", "program": "dft"}, "notes": ["A learned potential took the relaxation's first steps, and DFT finished it. No distortion of lower symmetry was looked for, except any that an order of spins or orbitals brings, so the crystal may be unstable against one.", "The values with spin–orbit coupling rest on a further run, with no atom moved. All the others leave it out.", "The hull is built from a list of measured and predicted phases of these elements, in the same method. Most of those were relaxed by a learned potential and then loosely by DFT, which in a few left the potential's cell as it was.", "Without spin–orbit coupling, which lowers free atoms of Tl, Pb, Bi and Po, the cohesive energy is too high.", "A label such as Rb1 counts that element's sites, in the structure's order.", "The formation energy is relative to bcc Rb, rhombohedral Bi and F₂ molecules.", "Our list of phases has no other structure of this formula, so none was compared.", "Its two gaps alone don't show whether spin–orbit coupling has inverted the bands.", "Without spin–orbit coupling, the gap in r²SCAN+rVV10 of a compound of Pb, Bi or Po can be far wider than the real one, as it is in PbTe and Bi₂Te₃.", "With spin–orbit coupling a gap in r²SCAN+rVV10 is usually too narrow, unless the bands are inverted, so it needn't be nearer the real one than the gap without."], "caution": "Some of these results are doubtful; see the notes after them.", "values": {"formation_energy_eV_per_atom": -1.285, "energy_above_hull_meV_per_atom": 7, "cohesive_energy_eV_per_atom": 2.41, "band_gap_eV": 0.38, "gap_is_direct": false, "least_direct_gap_eV": 0.54, "density_g_per_cm3": 4.15, "volume_Å3_per_atom": 38.04, "magnetic_order": "none", "formation_energy_with_spin_orbit_eV_per_atom": -1.279, "band_gap_with_spin_orbit_eV": 0.23, "least_direct_gap_with_spin_orbit_eV": 0.24, "dimensions_of_bonding": 3, "is_polar": false, "nearest_neighbours_Å": {"Rb–F": 2.69, "Rb–Bi": 3.8}, "neighbours": {"Rb1": "2 F at 2.70 Å (180° apart), 8 Rb (2 at 3.68, 4 at 3.87 and 2 at 3.93 Å) and 4 Bi at 4.32 Å", "Rb2": "2 F at 3.02 Å (165° apart), 4 Rb at 3.87 Å and 3 Bi (1 at 3.88 and 2 at 4.04 Å)", "Rb3": "1 F at 2.69 Å, 5 Rb at 3.68 to 3.94 Å and 3 Bi (2 at 3.80 and 1 at 4.10 Å)", "Bi": "13 Rb at 3.80 to 4.32 Å", "F": "6 Rb (2 at 2.69, 2 at 2.70 and 2 at 3.02 Å) [FRb₆ octahedron, uneven bonds, angles 85 to 95°]"}, "lowest_mixture_of_other_formulas": [{"formula": "Rb3Bi", "space_group": "Fm-3m", "share_of_atoms": 0.667, "formation_energy_eV_per_atom": -0.48, "structure_is_from": "the Materials Project"}, {"formula": "RbF", "space_group": "Fm-3m", "share_of_atoms": 0.333, "formation_energy_eV_per_atom": -2.916, "structure_is_from": "the Materials Project"}], "energy_above_that_mixture_meV_per_atom": 7}, "structure": {"cell": {"a": 5.999, "b": 19.37, "c": 7.857}, "sites": [["Rb", "4a", 0, 0, 0], ["Rb", "4c", 0, 0.4244, 0.25], ["Rb", "8f", 0, 0.1898, 0.4993], ["Bi", "4c", 0, 0.6246, 0.25], ["F", "4c", 0, 0.9045, 0.25]], "relaxed_in": "r²SCAN+rVV10", "before_relaxation": {"source": "a calculated one from the Alexandria database", "space_group": "Cmcm", "cell": {"a": 6.175, "b": 19.963, "c": 8.045}, "sites": [["Rb", "4a", 0, 0, 0], ["Rb", "4c", 0, 0.4242, 0.25], ["Rb", "8f", 0, 0.1888, 0.5001], ["Bi", "4c", 0, 0.6259, 0.25], ["F", "4c", 0, 0.9057, 0.25]]}}, "notes_on_the_results": {"notes": ["With a gap as narrow as this crystal's, r²SCAN+rVV10 can put the wrong valley lowest, as it does in Ge.", "The relaxed crystal is itself among the listed phases, one from Alexandria.", "No moments survive from a start with parallel spins.", "The band gap is indirect, from the zone-boundary point k = (0, 1, 0) to Γ. The least direct gap lies at Γ. Here k is in the reciprocal axes of the conventional cell."], "on_the_method": {"known_error": "On compounds with a large volume per atom in our tests, it missed measured formation enthalpies by 0.06 eV per atom and volumes by 1.7% on average. Its competing phases and elements may have used any of our builds. Put on one zero, their energies agreed within 0.13 meV per atom in nine of ten, but about one magnetic run in fifty ended in another state."}}, "run_times": {"relaxation_and_ground_state": ["The learned potential PET-MAD, first guess at the structure, which DFT may not use (12 atoms): 12 s on 4 vCPUs (Intel Xeon).", "r²SCAN+rVV10 single point, 4 runs (12 atoms): from 12 s (36 k-points, light settings) to 31 s (36 k-points, spin-polarised, light settings) on 4 vCPUs (Intel Xeon), summing to 85 s.", "r²SCAN+rVV10 relaxation, 2 runs (12 atoms): 11 s (120 k-points, 2 steps) and 18 s (48 k-points, 6 steps) on 16 vCPUs (Intel Xeon).", "r²SCAN+rVV10 single point with band energies (12 atoms, 48 k-points, bands at 66 k-points): 12 s on 16 vCPUs (AMD EPYC).", "r²SCAN+rVV10 single point with band energies (12 atoms, 48 k-points, bands at 8 k-points): 19 s on 4 vCPUs (Intel Xeon).", "r²SCAN+rVV10+SOC single point with band energies, 2 runs (12 atoms, 36 k-points): 10 s (with a search for the band edges over many further k-points) and 11 s (bands at 12 k-points) on 16 vCPUs.", "Together these used 24 vCPU-minutes."]}}